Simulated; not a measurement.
{"defect": "Al in place of Ga", "place": "0.3 Å into the amorphous InGaZnO₄ from interface 2, amorphous InGaZnO₄ over amorphous Al₂O₃", "stack": "amorphous Al₂O₃ on amorphous InGaZnO₄", "series": ["an impurity on one Ga site of amorphous InGaZnO₄ (at atom Ga9) in a stack of amorphous Al₂O₃ on amorphous InGaZnO₄, by its element"], "model": "The clean cell has 270 atoms and is 11.0 × 11.0 Å in the plane. It repeats 14 Å of amorphous InGaZnO₄ and 11 Å of amorphous Al₂O₃, with no vacuum. The periodic stack has 14 Å of amorphous InGaZnO₄ and 11 Å of amorphous Al₂O₃, with two abrupt interfaces and no hydrogen. Both glasses were melted and quenched together, with walls to keep their cations from mixing, on the learned potential NEP89, and then annealed on the learned potential PET-MAD, while a restraint kept the layers from polarising along the normal. This one was chosen from 8 that r²SCAN relaxed, by their energies, gaps, built-in fields and odd coordinations. r²SCAN aged it by keeping whichever of 630 local disturbances lowered it, and relaxed its atoms and its period at a fixed area. The disorder of so small a cell leaves a built-in field of about 0.4 V/nm in the amorphous InGaZnO₄, in r²SCAN. It is one model of many possible local structures.", "method": "Plane-wave PAW DFT in our DFT code, with waves that fade out about a cutoff of 510 eV and end at 561, the one k-point (¼, ¼, ¼) and 0.01 eV of Gaussian smearing. The meta-GGA r²SCAN and the screened hybrid HSE06 each relaxed all the atoms, at a fixed lattice. The learned potential PET-MAD, which knows no charge, relaxed 46 starts near this site and proposed 12 forms. Rough neutral single points, and then the relaxed states' orbitals, suggested which charges could be stable with the Fermi level between about -0.1 and 4.2 eV on HSE06's scale below. No charge past ±4 was tried, nor past ±2 in a cell that differs from the clean one only by an O atom or an added H. r²SCAN relaxed the likeliest forms, and some that were built by rule, with the charge +4, +3, +2, +1, 0 or −1. In each charge that it held, it also relaxed any new form among the lowest two that another learned potential found from those forms and 32 or more distortions. That search had two rounds, whose starts and forms are counted together, repeats included. The second had more and other distortions, and handed up to twice as many forms to r²SCAN. HSE06 relaxed the lowest of them and further starts, with the charge +2, +1, 0 or −1. Each charge's lowest state was then solved again, in every functional, with a free spin and a search for lower electronic states. A charge counts only if it stays at the defect. Its periodic images are removed by this study's own solution of Komsa and Pasquarello's model, with a Gaussian charge and a fitted dipole between layers of calculated permittivity, lined up at the far atoms. As a check, HSE06 relaxed each state again in a cell of twice the area, without that search. A layer's band edges are calculated apart, in the same functional on a k-mesh, and lined up by the potential at its inner atoms. They are the bulk material's, and lack a thin layer's confinement, though a monolayer's are those of the lone sheet. A crystal's have r²SCAN's shift from spin–orbit coupling, which nothing else has, and a glass's lie in the tails of its bands. No energy has vibrations or temperature.", "known_errors": "Against 10 measured levels of dangling bonds at Si and SiC under SiO₂, HSE06 was 0.58 eV off on average (28% of the gap). That failed our check, as it did no better between like cases than predicting no change. On Si its +1/0 levels were on average 0.31 eV too low (28%), and its 0/−1 levels 0.13 eV too high (12%). On SiC those of a C adatom over a second-layer C, which may not be the measured centre, were 2.01 eV too high (62%). Against 46 measured levels of main-group defects in bulk crystals, placed in the middle of such stacks' channels, HSE06 gave a value for 43, and was 0.13 eV off on average (7% of the gap). That missed our marks, but beat predicting no change between like cases. Against 24 measured levels of transition metals placed likewise, HSE06 was 0.18 eV off on average (13% of the gap). That passed our check. Against 9 measured levels in insulators, which are less surely assigned, HSE06 gave a value for 7, and was 0.54 eV off on average (8% of the insulator's calculated gap), mostly too low. That missed our marks, but beat predicting no change between like cases. Against 36 measured valence offsets at insulators, HSE06 was 0.73 eV off on average (36% of their size), mostly too low. That missed our marks, but beat predicting no change between like cases. HSE06's isotropic hyperfine couplings were a median of 22% from 9 measured ones. That missed our marks, but beat predicting no change between like cases. This stack's HSE06 barrier for holes from amorphous InGaZnO₄ into amorphous Al₂O₃, as a mean over its interfaces, is 1.21 eV (127%) under one laboratory's measurement, and has the opposite sign, so which side's band edge is the higher is probably wrong here. A 4×4 k-mesh moved r²SCAN's formation energies of seven defects by up to 0.03 eV (about 1%) in a stack on Si that is 12 Å wide, and a Si vacancy's by 0.18 eV (about 5%) in one of 11 Å. The search for forms had one round unless the method says two, and it can miss a lower one, above all in a glass. After one round, a harder search put some charge over 0.1 eV lower in r²SCAN in 18 of 70 random defects, by 0.55 eV on average (19% of those formation energies) and up to 1.3. After two, a third round did so in 8 of 50 others, by 0.47 eV on average (23% of those formation energies) and up to 1.0. A state with fewer than two unpaired electrons had our DFT code's light search for lower electronic states, and its standard one lowered none of 180 such states. In 139 defects, VASP's r²SCAN levels on the same structures differed by 0.02 eV on average (0.8% of the first layer's HSE06 gap).", "notes": ["In HSE06's charge +2 the stack's own anions have bonded to each other (O93–O128), which takes two holes. A level that makes such a bond may be the stack's own, and the search reaches it beside only some defects.", "A cell of twice the area moves HSE06's energy of charge +2 by +0.19 eV, so the values aren't converged to better than that.", "A level within about 1 eV of an edge of amorphous InGaZnO₄ may be that of a carrier which the glass traps by itself, beside the defect.", "In HSE06 the valence band of amorphous Al₂O₃ reaches into the gap of amorphous InGaZnO₄, to 0.13 eV, so a level or a Fermi level under that lies in that band."], "conventions": "Edges, levels and orbitals count from each functional's own valence edge of amorphous InGaZnO₄, where that layer comes nearest to the defect. A formation energy has the Fermi level there, and exchanges atoms with fcc Al and α-Ga. A solid element has its r²SCAN structure, a dense k-mesh, and no spin unless it's Cr, Mn, Fe, Co or Ni. A hybrid's energy for a metal is a doubtful zero, as the program often warned there of an unstable state, and its search lowered Co and Ni by 0.1 to 0.3 eV an atom. Atoms keep their numbers in the clean stack. The near atoms' places count from the defect's centre, with z across the layers. Each is at its periodic image nearest that, so a bond may cross the cell's edge. An IAO charge is an atom's charge in our DFT code's intrinsic atomic orbitals. A distortion includes any shift of whole layers against each other, which so small a cell can exaggerate.", "the_site_in_the_clean_stack_in_HSE06": {"atoms": [{"atom": "Ga9", "bonds_angstrom": ["O 1.860", "O 1.880", "O 2.010", "O 2.024", "O 2.110"], "iao_charge": 1.07}]}, "band_edges_eV": {"HSE06": {"amorphous InGaZnO₄": {"valence": 0.0, "conduction": 2.62}, "amorphous Al₂O₃": {"valence": 0.13, "conduction": 5.57}}, "HISS": {"amorphous InGaZnO₄": {"valence": 0.0, "conduction": 3.55}, "amorphous Al₂O₃": {"valence": 0.06, "conduction": 6.57}}, "TASK": {"amorphous InGaZnO₄": {"valence": 0.0, "conduction": 2.47}, "amorphous Al₂O₃": {"valence": 0.02, "conduction": 6.14}}, "r²SCAN": {"amorphous InGaZnO₄": {"valence": 0.0, "conduction": 1.51}, "amorphous Al₂O₃": {"valence": 0.1, "conduction": 4.47}}}, "lowest held charges as the Fermi level rises through the gap of amorphous InGaZnO₄": {"HSE06": ["+2", "0"], "HISS": ["+2", "0"], "TASK": ["+2", "+1", "0"], "r²SCAN": ["+2", "+1", "0"]}, "charge_transition_levels": [{"charges": "+2/+1", "eV": {"HSE06": 1.63, "HISS": 2.35, "TASK": 0.06, "r²SCAN": 0.4}, "against amorphous InGaZnO₄": {"in the gap": ["HSE06", "HISS", "TASK", "r²SCAN"]}, "in_HSE06": {"both_charges_can_be_the_lowest": false, "mass_weighted_distortion_angstrom_root_u": 20.2, "note": "The two charges differ in their bonds, so the distortion and any relaxation energy include that rebonding, which may have a barrier.", "note_on_the_distortion": "Its largest move is In37's, about 8 Å from the defect, and may be a rearrangement of the stack's own. The atoms within 5 Å of the defect give 9.1 Å√u.", "from the edges of amorphous InGaZnO₄, eV": {"over_valence": 1.63, "under_conduction": 1.0}, "from the edges of amorphous Al₂O₃, eV": {"over_valence": 1.5, "under_conduction": 3.94}, "eV in a cell of twice the area": 1.48}}, {"charges": "+2/0", "eV": {"HSE06": 1.48, "HISS": 2.08, "TASK": 0.17, "r²SCAN": 0.47}, "against amorphous InGaZnO₄": {"in the gap": ["HSE06", "HISS", "TASK", "r²SCAN"]}, "in_HSE06": {"both_charges_can_be_the_lowest": true, "mass_weighted_distortion_angstrom_root_u": 15.8, "note": "The two charges differ in their bonds, so the distortion and any relaxation energy include that rebonding, which may have a barrier.", "from the edges of amorphous InGaZnO₄, eV": {"over_valence": 1.48, "under_conduction": 1.14}, "from the edges of amorphous Al₂O₃, eV": {"over_valence": 1.36, "under_conduction": 4.08}, "eV in a cell of twice the area": 1.39}}, {"charges": "+1/0", "eV": {"HSE06": 1.34, "HISS": 1.81, "TASK": 0.29, "r²SCAN": 0.55}, "against amorphous InGaZnO₄": {"in the gap": ["HSE06", "HISS", "TASK", "r²SCAN"]}, "in_HSE06": {"both_charges_can_be_the_lowest": false, "mass_weighted_distortion_angstrom_root_u": 14.4, "note": "The two charges differ in their bonds, so the distortion and any relaxation energy include that rebonding, which may have a barrier.", "note_on_the_distortion": "Its largest move is In37's, about 7 Å from the defect, and may be a rearrangement of the stack's own. The atoms within 5 Å of the defect give 6.2 Å√u.", "from the edges of amorphous InGaZnO₄, eV": {"over_valence": 1.34, "under_conduction": 1.28}, "from the edges of amorphous Al₂O₃, eV": {"over_valence": 1.21, "under_conduction": 4.22}, "at the fixed atoms of charge +1": {"vertical_level_eV": 3.24, "relaxation_energy_eV": 1.9}, "eV in a cell of twice the area": 1.29}}], "U = E(q+1) + E(q−1) − 2E(q), in eV, by q": {"+1": {"HSE06": -0.28, "HISS": -0.54, "TASK": 0.23, "r²SCAN": 0.15}}, "charge_states": [{"charge": "+2", "formation_energy_eV": {"HSE06": -5.68, "HISS": -7.05, "r²SCAN": -3.7}, "in_HSE06": {"net_spin_moment_mu_B": 0, "atoms": [{"atom": "Al271", "bonds_angstrom": {"O97": 1.749, "O92": 1.777, "O89": 1.78, "O128": 1.782}, "bond_angles_degrees": [99.1, 100.9, 107.3, 112.1, 113.1, 121.4], "iao_charge": 1.35}, {"atom": "Ga17", "bonds_angstrom": {"O64": 1.795, "O243": 1.843, "O95": 1.848, "O238": 1.965}, "bond_angles_degrees": [90.1, 97.3, 111.8, 112.7, 115.4, 124.4], "iao_charge": 1.06, "iao_charge_in_the_clean_stack": 1.06}, {"atom": "O131", "bonds_angstrom": {"Ga19": 1.814, "Zn45": 1.842, "In22": 2.143}, "bond_angles_degrees": [102.1, 113.8, 142.0], "iao_charge": -0.98, "iao_charge_in_the_clean_stack": -0.95}, {"atom": "In30", "bonds_angstrom": {"O78": 1.997, "O206": 2.06, "O218": 2.062, "O140": 2.101}, "bond_angles_degrees": [94.4, 97.9, 98.2, 117.0, 118.6, 129.3], "iao_charge": 1.19, "iao_charge_in_the_clean_stack": 1.18}, {"atom": "O242", "bonds_angstrom": {"Zn57": 1.954, "In37": 2.197, "In36": 2.245}, "bond_angles_degrees": [89.8, 96.8, 141.8], "iao_charge": -1.01, "iao_charge_in_the_clean_stack": -0.94}, {"atom": "Zn45", "bonds_angstrom": {"O131": 1.842, "O247": 1.864, "O100": 1.995}, "bond_angles_degrees": [102.0, 123.0, 133.4], "iao_charge": 1.5, "iao_charge_in_the_clean_stack": 1.49}, {"atom": "O128", "bonds_angstrom": {"O93": 1.467, "Al271": 1.782, "Zn51": 2.049}, "bond_angles_degrees": [91.1, 108.7, 120.8], "iao_charge": -0.58, "iao_charge_in_the_clean_stack": -1.12}, {"atom": "Zn46", "bonds_angstrom": {"O114": 1.862, "O65": 1.881, "O136": 2.038}, "bond_angles_degrees": [95.3, 121.3, 140.4], "iao_charge": 1.52, "iao_charge_in_the_clean_stack": 1.54}], "new_bonds_angstrom": {"O82–Al176": 2.09, "O89–Al271": 1.78, "O92–Al271": 1.78, "O93–O128": 1.47, "O97–Al271": 1.75, "O128–Al271": 1.78, "Al170–O222": 2.1, "Al187–O249": 1.85}, "broken_bonds_angstrom": {"Ga17–O131": 3.02, "In30–O242": 3.38, "Zn45–O128": 3.03, "Zn46–O92": 2.95, "O82–Al149": 2.7, "O97–Al187": 2.8, "Al165–O222": 2.84}, "largest_move_of_a_host_atom_angstrom": {"within 5 Å": 1.09, "beyond": 0.67}, "included_correction_for_periodic_images_eV": 0.1, "near_atoms_angstrom": {"Al271": [-0.16, -0.08, -0.53], "O128": [0.7, -0.01, 1.03], "O93": [0.76, 1.45, 0.96], "O89": [-1.61, 0.91, -0.84], "O92": [-0.79, -1.71, -0.88], "O97": [0.9, 0.1, -1.91], "O96": [-2.52, -0.59, 0.85], "Zn51": [2.61, -0.74, 1.2], "Al143": [-2.67, -1.24, -0.88], "Ga5": [-2.61, 1.52, 0.8], "Al170": [2.68, 0.5, -1.69], "O252": [2.98, -1.05, -0.72], "Al187": [0.06, -2.56, -2.2], "Al160": [-1.69, 1.97, -2.29], "Zn48": [0.1, 2.11, 2.83], "Ga19": [-2.36, -1.64, 2.29], "Al165": [0.43, 0.15, -3.66], "O131": [-0.78, -1.89, 3.15], "Zn45": [0.62, -0.96, 3.9], "O247": [1.04, 0.85, 4.03], "O136": [-3.11, -3.04, -0.64], "Zn46": [-1.83, -4.06, 0.58], "O65": [-2.62, -3.48, 2.18], "O100": [1.96, -2.41, 4.19], "O238": [-3.61, -1.12, 3.6], "O114": [-0.75, -5.42, -0.09], "In22": [-0.96, -3.9, 3.85], "O243": [-2.08, 0.38, 5.24], "Ga17": [-2.76, -1.33, 5.36], "Zn57": [2.82, -0.62, 5.63], "O242": [1.02, -1.03, 6.27], "O64": [-1.77, -2.8, 5.56], "In37": [1.47, -3.17, 6.15], "O95": [-4.32, -1.4, 6.36], "In36": [-0.21, -1.12, 8.15], "O140": [4.04, -1.06, 7.12], "O206": [1.16, 0.06, 9.25], "In30": [3.07, -0.63, 8.93], "O218": [2.73, -2.61, 9.39], "O78": [4.59, 0.27, 9.87]}}, "change of HSE06's formation energy in a cell of twice the area, eV": 0.19, "higher_forms_without_the_electronic_search": {"r²SCAN": [{"eV_higher": 0.04, "net_spin_moment_mu_B": 0, "new_bonds_angstrom": {"In37–O218": 2.45, "In39–O117": 2.23, "O89–Al271": 1.8, "O92–Al271": 1.81, "O93–O128": 1.52, "O93–Al271": 2.01, "O97–Al271": 1.76, "O128–Al271": 1.84, "Al187–O249": 1.89}, "broken_bonds_angstrom": {"Ga17–O131": 2.93, "In22–O65": 2.99, "In25–O117": 2.5, "In37–O100": 2.81, "In39–O72": 3.18, "Zn46–O92": 2.89, "O97–Al187": 2.73}}]}}, {"charge": "+1", "formation_energy_eV": {"HSE06": -4.06, "HISS": -4.7, "r²SCAN": -3.31}, "in_HSE06": {"net_spin_moment_mu_B": 1, "atoms": [{"atom": "Al271", "bonds_angstrom": {"O97": 1.806, "O128": 1.823, "O89": 1.872, "O92": 1.884, "O93": 1.895}, "iao_charge": 1.29}, {"atom": "O128", "bonds_angstrom": {"Al271": 1.823, "Zn51": 1.982, "Zn45": 2.016}, "bond_angles_degrees": [93.8, 119.4, 143.6], "iao_charge": -0.91, "iao_charge_in_the_clean_stack": -1.12}, {"atom": "O93", "bonds_angstrom": {"Al271": 1.895, "Zn48": 2.052, "In26": 2.229}, "bond_angles_degrees": [94.5, 127.9, 133.4], "iao_charge": -0.77, "iao_charge_in_the_clean_stack": -0.95}, {"atom": "In22", "bonds_angstrom": {"O231": 2.059, "O203": 2.078, "O131": 2.117, "O64": 2.156, "O77": 2.225}, "iao_charge": 1.25, "iao_charge_in_the_clean_stack": 1.23}, {"atom": "O65", "bonds_angstrom": {"Ga19": 1.827, "Zn46": 1.882, "In35": 2.238}, "bond_angles_degrees": [104.1, 125.5, 129.0], "iao_charge": -1.0, "iao_charge_in_the_clean_stack": -0.95}, {"atom": "In37", "bonds_angstrom": {"O203": 2.064, "O261": 2.1, "O242": 2.116, "O68": 2.198, "O218": 2.428}, "iao_charge": 1.2, "iao_charge_in_the_clean_stack": 1.18}, {"atom": "O100", "bonds_angstrom": {"Ga15": 1.811, "Zn45": 2.013, "Zn57": 2.027}, "bond_angles_degrees": [99.8, 104.8, 142.0], "iao_charge": -1.07, "iao_charge_in_the_clean_stack": -1.0}, {"atom": "In39", "bonds_angstrom": {"O102": 2.061, "O70": 2.096, "O218": 2.102, "O261": 2.218, "O117": 2.229}, "iao_charge": 1.24, "iao_charge_in_the_clean_stack": 1.25}], "new_bonds_angstrom": {"In37–O218": 2.43, "In39–O117": 2.23, "O89–Al271": 1.87, "O92–Al271": 1.88, "O93–Al271": 1.9, "O97–Al271": 1.81, "O128–Al271": 1.82, "Al187–O249": 1.94}, "broken_bonds_angstrom": {"In22–O65": 3.1, "In37–O100": 3.02, "In39–O72": 3.23, "Zn46–O92": 2.77, "O97–Al187": 2.6}, "largest_move_of_a_host_atom_angstrom": {"within 5 Å": 0.51, "beyond": 0.71}, "hirshfeld_spins": {"O128": 0.49, "O93": 0.47}, "hyperfine_couplings_MHz": [{"atom": "O128", "isotope": "O-17", "isotropic": -63.3, "principal_values": [-234.6, 22.1, 22.5]}, {"atom": "O93", "isotope": "O-17", "isotropic": -64.2, "principal_values": [-228.5, 17.2, 18.6]}, {"atom": "Al271", "isotope": "Al-27", "isotropic": -36.5, "principal_values": [-37.8, -36.2, -35.6]}, {"atom": "Zn45", "isotope": "Zn-67", "isotropic": -8.1, "principal_values": [-9.2, -8.2, -6.9]}], "localised_orbitals": [{"eV": 2.81, "spin": "down", "filling": 0.0, "share_on_the_near_atoms": 0.91, "largest_shares": {"O128": 0.44, "O93": 0.42}}], "included_correction_for_periodic_images_eV": 0.03, "near_atoms_angstrom": {"Al271": [-0.03, 0.0, -0.24], "O128": [0.77, -0.68, 1.25], "O93": [0.69, 1.42, 0.79], "O92": [-0.76, -1.64, -0.8], "O89": [-1.57, 0.92, -0.79], "O97": [1.0, 0.04, -1.72], "O96": [-2.48, -0.52, 0.9], "Al143": [-2.58, -1.12, -0.88], "Ga5": [-2.59, 1.56, 0.82], "Zn51": [2.74, -0.88, 1.29], "Al187": [0.14, -2.38, -2.15], "Al170": [2.79, 0.19, -1.59], "Zn48": [0.13, 2.03, 2.67], "Zn45": [0.57, -0.9, 3.25], "Al160": [-1.7, 2.02, -2.21], "O252": [3.19, -1.22, -0.64], "Al165": [0.59, 0.45, -3.49], "In26": [2.71, 2.36, 0.9], "Ga19": [-2.47, -1.65, 2.29], "O131": [-1.04, -1.88, 3.39], "Zn46": [-1.73, -3.86, 0.53], "O65": [-2.85, -3.41, 1.96], "O77": [0.53, -4.32, 2.36], "Ga15": [2.09, -3.49, 2.85], "O100": [1.81, -2.22, 4.11], "In22": [-0.7, -3.83, 4.15], "Zn57": [2.8, -0.98, 5.38], "O64": [-1.66, -2.8, 5.78], "O231": [-2.16, -5.27, 4.09], "In35": [-4.0, -4.85, 3.23], "O242": [1.42, -1.25, 6.87], "O203": [0.6, -4.56, 5.59], "In37": [1.64, -3.35, 6.9], "O68": [3.67, -4.07, 6.51], "O261": [0.06, -3.35, 8.29], "O218": [2.58, -2.75, 9.06], "O70": [-0.38, -1.94, 10.45], "In39": [1.03, -3.48, 10.28], "O102": [1.44, -5.35, 11.05], "O117": [1.78, -2.7, 12.23]}}, "change of HSE06's formation energy in a cell of twice the area, eV": 0.05, "higher_forms_without_the_electronic_search": {"r²SCAN": [{"eV_higher": 0.07, "net_spin_moment_mu_B": 1, "new_bonds_angstrom": {"O89–Al271": 1.88, "O92–Al271": 1.92, "O93–Al271": 1.9, "O97–Al271": 1.8, "O128–Al271": 1.82, "Al187–O249": 1.94}, "broken_bonds_angstrom": {"Zn46–O92": 2.47, "O97–Al187": 2.6}}]}}, {"charge": "0", "formation_energy_eV": {"HSE06": -2.71, "HISS": -2.89, "r²SCAN": -2.76}, "in_HSE06": {"net_spin_moment_mu_B": 0, "atoms": [{"atom": "Al271", "bonds_angstrom": {"O96": 1.798, "O93": 1.826, "O97": 1.924, "O89": 1.939, "O92": 2.039}, "iao_charge": 1.23}, {"atom": "Ga5", "bonds_angstrom": {"O257": 1.869, "O135": 1.934, "O121": 1.934, "O89": 2.024, "O128": 2.083}, "iao_charge": 1.09, "iao_charge_in_the_clean_stack": 1.09}, {"atom": "O96", "bonds_angstrom": {"Al271": 1.798, "Zn51": 1.918, "Zn45": 1.932}, "bond_angles_degrees": [94.1, 111.8, 130.3], "iao_charge": -1.17, "iao_charge_in_the_clean_stack": -0.8}, {"atom": "Ga19", "bonds_angstrom": {"O128": 1.788, "O65": 1.836, "O131": 1.843, "O238": 1.869}, "bond_angles_degrees": [90.6, 93.4, 112.0, 112.7, 121.1, 122.2], "iao_charge": 1.0, "iao_charge_in_the_clean_stack": 1.0}, {"atom": "Zn45", "bonds_angstrom": {"O131": 1.894, "O247": 1.909, "O96": 1.932, "O100": 2.127}, "bond_angles_degrees": [99.5, 103.4, 105.4, 111.7, 114.8, 121.1], "iao_charge": 1.49, "iao_charge_in_the_clean_stack": 1.49}, {"atom": "O128", "bonds_angstrom": {"Ga19": 1.788, "Al143": 1.882, "Ga5": 2.083}, "bond_angles_degrees": [104.7, 122.9, 131.6], "iao_charge": -0.81, "iao_charge_in_the_clean_stack": -1.12}, {"atom": "Zn51", "bonds_angstrom": {"O96": 1.918, "O198": 1.93, "O88": 1.972, "O252": 2.038}, "bond_angles_degrees": [80.4, 97.6, 104.7, 106.4, 124.7, 132.1], "iao_charge": 1.52, "iao_charge_in_the_clean_stack": 1.52}, {"atom": "Al143", "bonds_angstrom": {"O118": 1.878, "O128": 1.882, "O92": 1.911, "O86": 1.913, "O136": 1.915, "O89": 2.215}, "iao_charge": 1.24, "iao_charge_in_the_clean_stack": 1.23}], "new_bonds_angstrom": {"Ga5–O128": 2.08, "Ga19–O128": 1.79, "Zn45–O96": 1.93, "Zn51–O96": 1.92, "O89–Al271": 1.94, "O92–Al271": 2.04, "O93–Al271": 1.83, "O96–Al271": 1.8, "O97–Al271": 1.92, "O128–Al143": 1.88}, "broken_bonds_angstrom": {"Ga5–O96": 4.24, "Ga19–O96": 3.44, "Zn45–O128": 3.81, "Zn51–O128": 5.13, "O96–Al143": 3.96}, "largest_move_of_a_host_atom_angstrom": {"within 5 Å": 3.32, "beyond": 0.03}, "included_correction_for_periodic_images_eV": 0.0, "near_atoms_angstrom": {"Al271": [0.0, 0.0, 0.0], "O96": [0.73, -1.01, 1.3], "O93": [0.67, 1.53, 0.74], "O97": [0.99, -0.18, -1.64], "O89": [-1.55, 0.86, -0.78], "O92": [-0.79, -1.74, -0.71], "O128": [-2.46, -0.52, 0.91], "Al187": [0.4, -2.01, -2.01], "Al143": [-2.58, -1.1, -0.88], "Zn51": [2.64, -0.85, 1.34], "Ga5": [-2.61, 1.56, 0.8], "Al170": [2.79, 0.18, -1.56], "Zn48": [0.13, 2.0, 2.59], "Zn45": [0.54, -0.89, 3.22], "Al160": [-1.71, 2.01, -2.17], "O252": [3.28, -1.18, -0.57], "Al165": [0.59, 0.47, -3.5], "O121": [-1.92, 1.82, 2.59], "Ga19": [-2.5, -1.64, 2.3], "O86": [-2.69, -1.34, -2.77], "O131": [-1.14, -1.7, 3.55], "O198": [3.6, 0.72, 1.91], "O247": [0.98, 0.81, 3.97], "O136": [-3.1, -2.93, -0.68], "O135": [-2.6, 3.45, 0.38], "O88": [3.06, -2.77, 1.46], "O118": [-4.23, -0.26, -1.21], "O65": [-2.51, -3.46, 2.05], "O257": [-4.46, 1.64, 1.02], "O100": [1.8, -2.29, 4.21], "O238": [-3.7, -1.09, 3.62]}}, "change of HSE06's formation energy in a cell of twice the area, eV": 0.0, "higher_forms_without_the_electronic_search": {"r²SCAN": [{"eV_higher": 0.24, "net_spin_moment_mu_B": 0, "new_bonds_angstrom": {"Zn48–O67": 2.07, "O89–Al271": 1.87, "O92–Al271": 2.01, "O93–Al170": 1.93, "O93–Al271": 1.81, "O97–Al271": 1.92, "O128–Al271": 1.79, "Al170–O222": 2.14}, "broken_bonds_angstrom": {"Zn48–O93": 3.52, "Al165–O222": 2.67}}, {"eV_higher": 0.44, "net_spin_moment_mu_B": 0, "new_bonds_angstrom": {"Ga5–O93": 1.96, "O89–Al271": 1.98, "O92–Al271": 1.99, "O93–Al271": 1.83, "O97–Al271": 1.87, "O128–Al271": 1.81, "Al187–O249": 1.94}, "broken_bonds_angstrom": {"In26–O93": 3.38, "O97–Al187": 2.65}}]}}], "to_add_to_HSE06's_formation_energies_eV": {"with Al from amorphous Al₂O₃ that is in equilibrium with the element O": 7.49}, "charges_tried_and_not_held": {"HSE06": {"−1": "an electron lay in the stack's own empty states, wholly or in part"}, "r²SCAN": {"+4": "a hole lay in the stack's own filled states, wholly or in part", "+3": "a hole lay in the stack's own filled states, wholly or in part", "−1": "an electron lay in the stack's own empty states, wholly or in part"}}, "agreement_of_the_functionals": {"formation_energies_of_one_sign": "3 of 3"}, "run_times": ["r²SCAN relaxation in our DFT code, 14 runs (270 atoms): 71 to 1,556 s each on 16 vCPUs (AMD EPYC, AMD EPYC 9755, Intel Xeon, Intel Xeon 6975P-C).", "search of the defect's forms with the learned potential PET-MAD, 2 runs (270 atoms): 176 to 230 s each on 16 vCPUs (AMD EPYC).", "r²SCAN single point with a search for lower states in our DFT code (270 atoms): 135 s on 16 vCPUs (AMD EPYC).", "r²SCAN rough single points on the proposed forms in our DFT code, 3 runs (270 atoms): 62 to 251 s each on 16 vCPUs (AMD EPYC, AMD EPYC 9755, Intel Xeon).", "relaxations with a learned potential, and not DFT, 6 runs (270 atoms): 5 to 22 s each on one shared H100.", "r²SCAN relaxation in our DFT code, 8 runs (270 atoms): 11 to 33 s each on one H100.", "r²SCAN single point with a search for lower states in our DFT code, 3 runs (270 atoms): 13 to 16 s each on one H100.", "HSE06 relaxation in our DFT code (270 atoms): 19 s on one H200.", "HSE06 single point with a search for lower states in our DFT code (270 atoms): 35 s on one H200.", "HSE06 relaxation in our DFT code, 9 runs (270 to 540 atoms): 20 to 87 s each on one H100.", "HSE06 single point with a search for lower states in our DFT code, 4 runs (270 atoms): 42 to 78 s each on one H100.", "HISS single point with a search for lower states in our DFT code, 4 runs (270 atoms): 59 to 63 s each on one H100.", "TASK single point with a search for lower states in our DFT code, 3 runs (270 atoms): 13 to 18 s each on one H100.", "TASK single point with a search for lower states in our DFT code (270 atoms): 129 s on 16 vCPUs (AMD EPYC).", "HSE06 relaxation in our DFT code (540 atoms): 555 s on 60 vCPUs (Intel Xeon)."]}